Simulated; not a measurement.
{"formula": "CrPd2Au6", "space_group": "C2/m", "property": "Bader charges", "method": {"name": "r²SCAN, with Bader's analysis of the density", "program": "our DFT code", "known_error": "In our tests on over 100 crystals, our DFT code's and VASP's mean charges of an element differed by 0.01 e in the median, and by about 0.3 e at most, in perchlorates, where our DFT code's match a calculation with all the electrons."}, "notes": ["Sites are numbered by element in the order of the structure's list, and are given only where an element's atoms differ by 0.05 e or more.", "A Bader charge is not an oxidation state: in a salt it's usually smaller, and in an alloy it also counts how the atoms share the space.", "Our own script averages the atoms' charges, and gives any maximum of the density on a bond between two like atoms of a non-metal or metalloid to those atoms.", "Electrons between the atoms, as in an electride, count as an atom's unless the density has a maximum there.", "The values leave out spin–orbit coupling.", "The remaining notes are on the crystal's structure and ground state.", "A non-collinear magnetic order, of which none was calculated, may be lower.", "r²SCAN can give a metal moments that are too large, or that the real one lacks, and can choose the wrong order."], "structure": {"cell": {"a": 9.018, "b": 4.068, "c": 8.579, "beta": 108.02}, "sites": [["Cr", "2a", 0, 0, 0], ["Pd", "4i", 0.3368, 0, 0.7815], ["Au", "4i", 0.002, 0, 0.674], ["Au", "4i", 0.332, 0, 0.1071], ["Au", "4i", 0.3328, 0, 0.4448]], "relaxed_in": "r²SCAN", "starting_structure": "a calculated one from the Alexandria database"}, "values": {"mean_charges_e": {"Cr": 1.04, "Pd": -0.06, "Au": -0.15}, "charges_of_unlike_sites_e": {"Au1": -0.13, "Au2": -0.3, "Au3": -0.03}, "mean_basin_volumes_Å3": {"Cr": 11.1, "Pd": 15.8, "Au": 17.8}}, "ground_state": {"method": "r²SCAN", "program": "our DFT code", "energy_above_hull_meV_per_atom": 0, "magnetic_order": "antiferromagnetic"}, "run_times": {"this_property": ["Our DFT code, r²SCAN single point with Bader charges (18 atoms, 300 k-points, spin-polarised): 38 s on 16 vCPUs (AMD EPYC)."]}}